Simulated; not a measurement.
{"formula": "Sr2MgCu4Sn3", "space_group": "P-4m2", "property": "orbital make-up of the electronic states", "method": {"name": "r²SCAN, with Löwdin's projections of the states", "program": "our DFT code", "known_error": "In our tests on 61 crystals, our DFT code and VASP agreed within 0.05 eV on a centre and 1 point on a share nine times in ten, but another choice of orbitals often changes a share by 10 to 60% of itself, and typically moves a centre by 0.1 eV, or by 0.3 for an early metal's d and 0.7 for a metal's p."}, "notes": ["Our DFT code projects the states on free atoms' orbitals, made orthogonal by Löwdin's method, and our own script averages over energy, so counts and shares are approximate.", "A shell's centre is the mean energy of the middle 80% of its filled states, over all its element's atoms, and its marks are the means around their 10% and 90% points. Its count includes its share of the bonds, so a formally empty shell has one too.", "Energies are from the Fermi level, and states are counted down to −12 eV, or −17 for Sn 5s and Sn 5p. A shell may have gaps between its marks, so its centre is a mean and needn't be a level. Weight in a distant band can pull a mark far out, and the centre too.", "Densities of states are of both spins, and are converged to about 5%, except beside narrow peaks and in dips. Those at the Fermi level are averaged over about 0.1 eV, so beside a steep edge they take in its tail.", "The rest of the states lies in shells that aren't named, such as most elements' outer s, or in no orbital, as between the atoms. Most metals' empty p shells aren't projected on, so their neighbours' counts and shares take in part of that weight.", "The empty d shell of Sr is projected on for the shares, and not for the counts.", "The d shell of Sr is wide enough to take in part of the neighbours' states, so its weight at the Fermi level can be too high.", "These states are calculated without spin–orbit coupling, which would split Sn 5p."], "values": {"filled_shells": {"Cu 3d": {"electrons_per_atom": 9.8, "centre_eV": -3.14, "lower_mark_eV": -3.7, "upper_mark_eV": -2.5}, "Sn 5s": {"electrons_per_atom": 1.6, "centre_eV": -7.5, "lower_mark_eV": -8.9, "upper_mark_eV": -2.7}, "Sn 5p": {"electrons_per_atom": 3.7, "centre_eV": -2.47, "lower_mark_eV": -4.7, "upper_mark_eV": -0.5}}, "states_at_the_fermi_level_per_eV_per_atom": 0.42, "mean_states_per_eV_per_atom_in_ranges_from_the_fermi_level": {"−1.5 to 0 eV": 0.47, "−0.3 to 0 eV": 0.39, "0 to 0.3 eV": 0.4, "0 to 1.5 eV": 0.32}, "shares_at_the_fermi_level_percent": {"Sn 5p": 38, "Sr 4d": 28, "Cu 3d": 10, "Sn 5s": 2, "the rest": 22}, "states_at_the_fermi_level_per_eV_per_atom_of_its_element": {"Sr 4d": 0.58, "Cu 3d": 0.1, "Sn 5s": 0.034, "Sn 5p": 0.53}}, "structure": {"cell": {"a": 4.512, "c": 10.721}, "sites": [["Sr", "2g", 0, 0.5, 0.2624], ["Mg", "1a", 0, 0, 0], ["Cu", "1c", 0.5, 0.5, 0.5], ["Cu", "1d", 0, 0, 0.5], ["Cu", "2g", 0, 0.5, 0.8678], ["Sn", "1b", 0.5, 0.5, 0], ["Sn", "2g", 0, 0.5, 0.6263]], "relaxed_in": "r²SCAN", "starting_structure": "a calculated one from the Alexandria database"}, "ground_state": {"method": "r²SCAN", "program": "our DFT code", "energy_above_hull_meV_per_atom": 56, "magnetic_order": "none"}, "notes_on_the_results": {"notes": ["Within 1.5 eV of the Fermi level the density of states, per eV and atom and averaged over about 0.1 eV, is highest (0.57) at −0.80 eV. Within 1.5 eV of the Fermi level it is lowest (0.20) at the upper end of that range."]}, "run_times": {"this_property": ["Our DFT code, r²SCAN single point with density of states, 2 runs (10 atoms, 256 k-points, 1,350-point k-mesh for the density of states): 38 to 46 s each on 16 vCPUs (AMD EPYC).", "Of these, the runs added for the analysis of the shells (methods run: r²SCAN) used 10 vCPU-minutes.", "Of these, the runs added for the analysis of the Fermi level (methods run: r²SCAN) used 12 vCPU-minutes.", "A calculation may also rest on runs that weren't added for it."]}}